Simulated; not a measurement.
{"formula": "Sr3Pd4Zn2", "space_group": "C2/m", "property": "orbital make-up of the electronic states", "method": {"name": "r²SCAN, with Löwdin's projections of the states", "program": "our DFT code", "known_error": "In our tests on 61 crystals, our DFT code and VASP agreed within 0.05 eV on a centre and 1 point on a share nine times in ten, but another choice of orbitals often changes a share by 10 to 60% of itself, and typically moves a centre by 0.1 eV, or by 0.3 for an early metal's d and 0.7 for a metal's p."}, "notes": ["Our DFT code projects the states on free atoms' orbitals, made orthogonal by Löwdin's method, and our own script averages over energy, so counts and shares are approximate.", "A shell's centre is the mean energy of the middle 80% of its filled states, over all its element's atoms, and its marks are the means around their 10% and 90% points. Its count includes its share of the bonds, so a formally empty shell has one too.", "In our tests against measurement (in arXiv:1505.05245 and arXiv:2007.11150), r²SCAN put the d states of Zn and Cd 1.6 to 3.2 eV too high.", "Energies are from the Fermi level, and states are counted down to −12 eV, or −17 for Zn 3d. A shell may have gaps between its marks, so its centre is a mean and needn't be a level. Weight in a distant band can pull a mark far out, and the centre too.", "Densities of states are of both spins, and are converged to about 5%, except beside narrow peaks and in dips. Those at the Fermi level are averaged over about 0.1 eV, so beside a steep edge they take in its tail.", "The empty d shell of Sr is projected on for the shares, and not for the counts.", "The d shell of Sr is wide enough to take in part of the neighbours' states, so its weight at the Fermi level can be too high."], "caution": "Some of these results are doubtful; see the notes after them.", "structure": {"cell": {"a": 10.902, "b": 4.378, "c": 8.838, "beta": 100.77}, "sites": [["Sr", "2a", 0, 0, 0], ["Sr", "4i", 0.3788, 0, 0.6186], ["Pd", "4i", 0.0916, 0, 0.6397], ["Pd", "4i", 0.2673, 0, 0.9124], ["Zn", "4i", 0.3191, 0, 0.2154]], "relaxed_in": "r²SCAN", "starting_structure": "a calculated one from the Alexandria database"}, "values": {"filled_shells": {"Pd 4d": {"electrons_per_atom": 9.6, "centre_eV": -2.9, "lower_mark_eV": -4.1, "upper_mark_eV": -1.8}, "Zn 3d": {"electrons_per_atom": 10.0, "centre_eV": -7.25, "lower_mark_eV": -7.4, "upper_mark_eV": -7.1}}, "states_at_the_fermi_level_per_eV_per_atom": 0.43, "mean_states_per_eV_per_atom_in_ranges_from_the_fermi_level": {"−1.5 to 0 eV": 0.33, "−0.3 to 0 eV": 0.39, "0 to 0.3 eV": 0.4, "0 to 1.5 eV": 0.51}, "shares_at_the_fermi_level_percent": {"Sr 4d": 35, "Pd 4d": 17, "the rest": 47}, "states_at_the_fermi_level_per_eV_per_atom_of_its_element": {"Sr 4d": 0.46, "Pd 4d": 0.17, "Zn 3d": 0.009}}, "ground_state": {"method": "r²SCAN", "program": "our DFT code", "energy_above_hull_meV_per_atom": 9, "magnetic_order": "none"}, "notes_on_the_results": {"notes": ["Within 1.5 eV of the Fermi level the density of states, per eV and atom and averaged over about 0.1 eV, is highest (0.65) at +1.45 eV. Within 1.5 eV of the Fermi level it is lowest (0.29) at −0.95 eV.", "The rest of the states lies in shells that aren't named, such as most elements' outer s, or in no orbital, as between the atoms. At the Fermi level it is so large that the named shells are a poor description. Most metals' empty p shells aren't projected on, so their neighbours' counts and shares take in part of that weight."]}, "run_times": {"this_property": ["Our DFT code, r²SCAN single point with density of states, 2 runs (9 atoms, 324 k-points, 2,048-point k-mesh for the density of states): 42 to 48 s each on 16 vCPUs (AMD EPYC).", "Of these, the runs added for the analysis of the shells (methods run: r²SCAN) used 13 vCPU-minutes.", "Of these, the runs added for the analysis of the Fermi level (methods run: r²SCAN) used 11 vCPU-minutes.", "A calculation may also rest on runs that weren't added for it."]}}